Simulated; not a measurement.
{"formula": "AgBi2InS5", "space_group": "Cmc2_1", "property": "point defect", "of": {"defect": "Bi vacancy", "site": ["Bi", "4a", 0, 0.347, 0.2778]}, "method": {"name": "HSE06 supercell at one k-point, with the atoms held where r²SCAN left them after a search in PBEsol, and corrected for its size", "program": "VASP 6.6.1, with our DFT code for the band gap and the permittivities, and pydefect 0.10.1 for the correction"}, "notes": ["At a charge of −1 or above, the vacancy's holes can bond the anions around it in many ways. So further starting structures brought those anions together, or moved one towards the empty site. The most promising new structures, if any, were also relaxed in r²SCAN, and count where it finds them clearly lower. A still lower one isn't ruled out.", "Only the nearest neighbours are listed, so longer bonds may be left out.", "The remaining notes are on the crystal's structure and ground state.", "r²SCAN puts Cu's and Ag's filled d levels too high, so such a compound's gap is typically 0.6 to 1.1 eV too narrow, and can close.", "With spin–orbit coupling a gap in r²SCAN is usually too narrow, so it needn't be nearer the real one than the gap without."], "caution": "Some of these results are doubtful; see the notes after them.", "values": {"host_band_gap_eV": 1.86, "stable_charges": [1, -1, -3], "further_charges_may_be_stable": true, "transition_levels": [{"charges": "+1/-1", "above_valence_band_eV": 0.61, "below_conduction_band_eV": 1.25}, {"charges": "-1/-3", "above_valence_band_eV": 0.8, "below_conduction_band_eV": 1.06}]}, "structure": {"cell": {"a": 3.923, "b": 17.691, "c": 12.714}, "sites": [["Ag", "4a", 0, 0.0124, 0], ["Bi", "4a", 0, 0.347, 0.2778], ["Bi", "4a", 0, 0.4047, 0.7338], ["In", "4a", 0, 0.2937, 0.9828], ["S", "4a", 0, 0.0033, 0.6972], ["S", "4a", 0, 0.1453, 0.924], ["S", "4a", 0, 0.2064, 0.329], ["S", "4a", 0, 0.2192, 0.6136], ["S", "4a", 0, 0.4347, 0.9328]], "relaxed_in": "r²SCAN", "starting_structure": "a calculated one from the Alexandria database"}, "ground_state": {"method": "r²SCAN", "program": "our DFT code", "energy_above_hull_meV_per_atom": 46, "magnetic_order": "none"}, "notes_on_the_results": {"notes": ["Charges from +1 to −3 were calculated, in a supercell of 54 atoms whose images lie 10.6 Å apart. There, at one mean-value k-point, away from Γ, VASP relaxed 37 defect structures with PBEsol, and then, with r²SCAN, the best at each charge that the defect held. A relaxation stops, often at its first step in the second functional, once it is predicted to gain under 4 meV more in the first or 8 meV in the second, and that gain is counted. One that runs out of steps may have up to 50 meV left. The size correction (after Kumagai and Oba) uses a static permittivity of 16 to 84 by axis. Of two sites it is on the one that is lowest at a charge of −3, by 0.56 eV in PBEsol. Its other charges were started only there, and on another site its levels may differ.", "VASP then ran HSE06 on four of the defect's structures and on the perfect cell, with the atoms held. Those are the states that were stable in r²SCAN or might become so, and the hybrid hasn't tested any other charge. The valence-band top is the perfect cell's highest level, moved by r²SCAN's step from its k-point to the true top, and the gap of 1.9 eV is HSE06's by our DFT code. These values leave out spin–orbit coupling, which narrows the ground state's gap by 0.33 eV.", "As the Fermi level rises through the gap, the defect's charge goes from +1 to −1, then −3. (+1/−1) lies 0.61 eV above the valence-band top and 1.25 eV below the conduction-band bottom. It takes more than one electron at once (negative U), and there the charge 0 lies 0.60 eV higher by a hydrogen-like estimate. (−1/−3) lies 0.80 eV above the valence-band top and 1.06 eV below the conduction-band bottom. It takes more than one electron at once (negative U), and there the charge −2 lies 0.67 eV higher by a hydrogen-like estimate.", "Counting from the valence-band top, the study from r²SCAN's energies, in the same gap, has (+1/−1) at 0.56 eV; (−1/−3) at 0.66 eV.", "At a charge of −3, its 5 nearest S (at first 2.57 to 3.09 Å away) move by up to 0.2 Å outwards and 0.1 Å inwards. At a charge of −1, one S atom nearby moves 1.3 Å towards the site, and then has 1 S at 2.07 Å, while one other S atom moves 0.8 Å. At a charge of +1, one S atom nearby moves 2.3 Å, into the empty site, and then has 2 S at 2.05 to 2.10 Å.", "The study in r²SCAN has these doubts, which the hybrid hasn't tested. With the Fermi level at the conduction-band bottom, In on Bi's site and a distant vacancy of In together cost 0.8 eV less, so there this vacancy may turn into such a pair."], "on_the_method": {"known_error": "This sort of defect wasn't checked systematically, but donors' levels deeper than 0.1 eV were 0.3 eV from measured ones on average, and anion vacancies' 0.5 eV."}}, "run_times": {"this_property": ["Our DFT code, r²SCAN single point (18 atoms, 24 k-points): 15 s on 4 vCPUs (AMD EPYC).", "Our DFT code, HSE06 single point with band energies (18 atoms, 60 k-points, bands at 3 k-points): 4.1 min on 32 vCPUs (Intel Xeon).", "Our DFT code, r²SCAN single point with band energies (18 atoms, 81 k-points, bands at 4 k-points): 27 s on 4 vCPUs (AMD EPYC).", "Our DFT code, r²SCAN DFPT Γ-point phonons, permittivity and Born charges with their ground state (18 atoms, 81 k-points, further k-points of its own for the field's response): 2.9 min on 16 vCPUs (AMD EPYC).", "Our DFT code, r²SCAN DFPT Γ-point phonons with their ground state (18 atoms, 240 k-points): 4.5 min on 16 vCPUs (AMD EPYC).", "pydefect, finite-size charge corrections, 42 runs: 2 to 3 s each on 4 vCPUs (AMD EPYC), summing to 1.8 min.", "Its runs, timed or not, include those on the perfect crystal, and the semilocal search for the defect's structures."]}}